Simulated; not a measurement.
{"formula": "Bi2CrO6", "space_group": "P4_2/mnm", "property": "Bader charges", "method": {"name": "r²SCAN, with Bader's analysis of the density", "program": "our DFT code", "known_error": "In our tests on over 100 crystals, our DFT code's and VASP's mean charges of an element differed by 0.01 e in the median, and by about 0.3 e at most, in perchlorates, where our DFT code's match a calculation with all the electrons."}, "notes": ["A Bader charge is not an oxidation state: in a salt it's usually smaller, and in an alloy it also counts how the atoms share the space.", "Our own script averages the atoms' charges, and gives any maximum of the density on a bond between two like atoms of a non-metal or metalloid to those atoms.", "Electrons between the atoms, as in an electride, count as an atom's unless the density has a maximum there.", "The values leave out spin–orbit coupling.", "The remaining notes are on the crystal's structure and ground state.", "A non-collinear magnetic order, of which none was calculated, may be lower.", "Without a U, r²SCAN can turn an insulating oxide or halide with moments into a metal.", "r²SCAN can give a metal moments that are too large, or that the real one lacks, and can choose the wrong order."], "values": {"mean_charges_e": {"Bi": 2.4, "Cr": 1.95, "O": -1.12}, "mean_basin_volumes_Å3": {"Bi": 14.2, "Cr": 7.7, "O": 13.3}}, "structure": {"cell": {"a": 4.853, "c": 9.856}, "sites": [["Bi", "4e", 0, 0, 0.3338], ["Cr", "2a", 0, 0, 0], ["O", "4f", 0.2912, 0.2912, 0], ["O", "8j", 0.316, 0.316, 0.3466]], "relaxed_in": "r²SCAN", "starting_structure": "a calculated one from the Open Quantum Materials Database"}, "ground_state": {"method": "r²SCAN", "program": "our DFT code", "energy_above_hull_meV_per_atom": 242, "magnetic_order": "antiferromagnetic"}, "notes_on_the_results": {"notes": ["The remaining notes are on the crystal's structure and ground state.", "Another structure of this formula, one built by analogy with a form of Bi₂WO₆, in space group Aea2, lies 218 meV per atom below the crystal."]}, "run_times": {"this_property": ["Our DFT code, r²SCAN single point with Bader charges (36 atoms, 192 k-points, spin-polarised): 2.8 min on 16 vCPUs (Intel Xeon)."]}}